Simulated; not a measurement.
{"material": "amorphous SiO₂/largely crystalline HfO₂ with an oxide layer of 50% Ge and 50% Pm", "family": "dipole layers between amorphous silica and largely crystalline hafnia", "design": {"dopant": "Pm", "codopant": "Ge", "share": 50}, "added_cations_1e14_per_cm2": {"Ge": 3.63, "Pm": 3.63}, "method": "Learned potentials made this structure. NEP89 quenched the two films, and PET-MAD relaxed them, and then, with every mass set to 25 u, melted the middle of the stack at 5000 K, held it at 3200 K for 4.5 ps, cooled it to 1400 K in 9 ps and then to 100 K, and relaxed it. r²SCAN in our DFT code at 500 eV (PAW, Γ point, dipole correction) then relaxed it for up to 12 steps, towards 0.12 eV/Å. Atoms tagged 0 stayed where the potentials put them, and those tagged 2 moved as one body. The undoped stacks' and crystalline oxides' values were calculated beforehand in our DFT code, with the same PAW files. A threshold shift is the vacuum step of a blank, which is the same stack with a layer of HfO₂, less this stack's. The learned potential is poor for open 4f shells, so it melted La in place of Pm, and only the DFT relaxation tells the two apart. There Pm is trivalent, with its 4f electrons held in the core, so their levels are left out of the gap.", "check_against_measurements": "This method missed its check: for six elements, differences between mean shifts were 0.32 V off, where 0.25 was allowed and predicting no change gives 0.44. That supports a large change's direction, and not its size. The other quantities are unchecked. No measured shift was compared for Ge. No measured shift was compared for Pm.", "limits": "There is no silicon channel, gate metal or fixed charge, and the layer was put at the interface by hand. The potentials have no explicit long-range electrostatics. PET-MAD's energies favour large dipoles more than r²SCAN's do, so it probably exaggerates differences between layers. The slab's free faces can set its gap. The melt's height is fixed by an assumed volume for each oxide, which the added thickness mostly repeats.", "note": "This is one small glass. Its step scatters from glass to glass by 0.6 to 1.2 V, depending on the layer, so only the mean of many is a prediction. A state's shares are as our DFT code divides it among the atoms, and another division would give other shares.", "caution": "Some of these results are doubtful; see the notes after them.", "zero_of_the_shifts": "The blank only adds HfO₂ to HfO₂, which should shift nothing, yet its vacuum step lies 0.26 ± 0.05 V from that of the stack with no layer, for an unknown cause. So the zero of these shifts is unsure by about that much, and those from the blank were mostly more negative than the measured ones. This layer's mean shift is negative from the blank and positive from the stack with no layer, so the calculation doesn't show which way it moves a threshold.", "threshold_shift_of_all_cells_V": {"mean": -0.233, "standard_error": 0.072, "cells": 126, "mean_from_the_stack_with_no_layer": 0.036}, "r2SCAN": {"vacuum_step_hafnia_less_silica_eV": 0.305, "slab_gap_eV": 3.595, "highest_filled_state_shares": {"O": 0.95, "Si": 0.0, "Hf": 0.05, "Pm": 0.01, "Ge": 0.0}, "lowest_empty_state_shares": {"O": 0.69, "Si": 0.17, "Hf": 0.04, "Pm": 0.03, "Ge": 0.07}, "threshold_shift_V": -1.102, "largest_force_left_eV_per_angstrom": 0.165, "dopants": {"Ge": {"effective_coordination_number": 3.93, "oxygen_bond_angstrom": 1.745, "share_of_its_oxygens_on_Si": 0.14, "share_of_its_oxygens_on_Hf": 0.5}, "Pm": {"effective_coordination_number": 4.87, "oxygen_bond_angstrom": 2.324, "share_of_its_oxygens_on_Si": 0.19, "share_of_its_oxygens_on_Hf": 0.5}}, "Si_O_Si_bridges": 46, "oxygens_on_one_Si": 4, "O_O_bonds": 0}, "structure_from_the_learned_potentials": {"cell_angstrom": [10.5, 10.5, 29.0], "elements": "O Si O O Si O O O Si O O O Si Si O O Si O O Si Si Si O O O O O O O Si Si O O Si O Si Si O Si O O O O O O O Si O O Si O Si O Si O Si O O O Si O O O Si O O Si Si O O O O O O Hf O O Hf O Hf O Hf O O Hf O O O O O O Hf O O Hf Hf O O Hf O Hf O O O O O O Hf Hf Hf O Hf O Hf Hf O Hf O O O O Hf O O O Hf Hf O O Hf O O O Hf O O Hf O O O Hf O O O Pm O O O Ge Pm Ge O O O O O O Ge Pm O Pm Ge O O O O", "tags": "1110100111100111100000000110110111001101000010001111101001101001000010112221222212112121221121211111221121111122211211221122122112221211122212211111111111111111111111", "positions_angstrom": [[0.248, 8.554, 12.276], [9.721, 9.702, 11.83], [5.967, 6.156, 9.032], [5.727, 4.44, 7.192], [4.42, 8.358, 11.237], [9.86, 3.636, 5.792], [4.069, 10.345, 7.531], [10.42, 5.89, 12.018], [0.783, 1.713, 11.688], [6.893, 3.85, 9.538], [7.739, 7.881, 10.387], [3.89, 1.062, 5.188], [5.192, 7.603, 5.976], [5.517, 2.217, 10.809], [0.842, 4.743, 9.83], [3.209, 5.793, 9.058], [1.608, 6.053, 9.185], [2.062, 2.992, 5.541], [9.553, 6.292, 5.95], [6.739, 4.906, 8.35], [4.602, 10.347, 5.986], [10.162, 10.208, 6.418], [0.714, 2.523, 7.728], [4.682, 3.587, 5.104], [3.867, 2.398, 7.447], [7.06, 7.065, 12.87], [2.284, 1.308, 12.168], [0.279, 1.008, 5.621], [8.858, 2.123, 9.13], [8.562, 8.712, 9.243], [3.622, 2.554, 5.827], [1.451, 7.185, 10.375], [4.83, 1.014, 11.781], [7.25, 8.32, 11.869], [6.201, 0.14, 6.153], [4.479, 6.776, 8.82], [0.988, 7.144, 11.972], [0.681, 1.584, 10.104], [4.22, 1.172, 8.473], [3.189, 0.834, 9.714], [7.399, 4.626, 5.216], [4.439, 8.884, 5.278], [8.222, 4.952, 7.663], [5.248, 6.187, 5.182], [5.551, 1.567, 9.294], [1.017, 6.368, 7.658], [5.783, 4.693, 5.6], [9.318, 7.638, 8.286], [1.995, 9.005, 15.146], [0.01, 4.51, 11.217], [5.804, 9.056, 11.769], [3.371, 0.477, 11.278], [8.258, 9.434, 12.496], [8.778, 4.847, 6.117], [7.108, 2.132, 11.284], [7.301, 9.563, 6.656], [8.658, 9.953, 5.877], [0.755, 3.304, 12.098], [3.25, 9.411, 11.63], [10.303, 7.266, 7.042], [9.038, 3.931, 11.018], [10.142, 0.188, 7.972], [4.367, 7.405, 7.347], [8.04, 2.969, 10.227], [7.586, 9.566, 8.258], [0.325, 8.695, 6.388], [10.347, 1.604, 8.74], [0.586, 2.57, 6.113], [7.065, 9.788, 15.534], [6.732, 8.081, 6.253], [9.509, 9.649, 10.209], [4.384, 8.156, 9.662], [8.806, 9.383, 21.881], [5.306, 6.66, 22.081], [1.807, 8.134, 23.466], [3.396, 2.659, 19.543], [3.548, 1.738, 23.89], [0.053, 0.298, 22.36], [5.299, 4.131, 21.884], [0.053, 5.547, 22.367], [7.069, 2.835, 19.879], [5.308, 8.134, 23.471], [5.263, 5.247, 18.317], [4.563, 10.367, 15.281], [7.054, 0.296, 22.368], [7.418, 8.363, 19.404], [7.052, 1.736, 23.895], [7.035, 0.181, 20.28], [0.056, 9.429, 23.834], [1.804, 6.66, 22.078], [10.375, 4.055, 15.55], [8.732, 3.873, 19.67], [1.803, 1.41, 22.074], [1.844, 10.206, 17.853], [8.8, 2.883, 23.471], [3.606, 6.503, 18.691], [5.185, 5.009, 13.718], [1.982, 2.512, 16.61], [0.717, 9.138, 16.601], [4.607, 7.632, 14.452], [1.801, 2.882, 23.468], [7.059, 9.43, 23.844], [3.404, 5.212, 20.224], [2.05, 6.794, 13.116], [3.556, 6.99, 23.89], [6.506, 7.116, 16.759], [0.096, 0.004, 20.268], [5.282, 3.594, 19.588], [1.753, 9.507, 19.723], [6.947, 6.606, 18.656], [0.053, 1.735, 23.891], [3.554, 5.547, 22.365], [8.805, 6.66, 22.08], [2.538, 7.146, 15.11], [1.737, 3.75, 19.857], [8.803, 1.413, 22.078], [5.498, 9.486, 19.769], [5.187, 9.805, 17.837], [3.558, 9.432, 23.842], [0.057, 6.988, 23.895], [4.558, 2.617, 14.655], [8.779, 9.837, 19.599], [5.311, 9.381, 21.885], [5.304, 1.409, 22.081], [7.088, 5.349, 20.247], [8.807, 8.134, 23.468], [7.053, 5.545, 22.369], [8.808, 5.834, 18.32], [10.187, 8.525, 18.535], [3.553, 0.296, 22.364], [7.044, 4.178, 23.845], [1.81, 9.381, 21.881], [2.547, 4.99, 15.288], [5.3, 2.884, 23.47], [5.017, 7.562, 19.47], [3.586, 10.28, 20.15], [5.384, 8.687, 16.186], [8.795, 4.133, 21.887], [7.058, 6.986, 23.896], [1.801, 4.131, 21.884], [0.165, 6.541, 18.486], [0.046, 4.178, 23.841], [3.549, 4.181, 23.842], [5.334, 2.765, 17.681], [5.508, 4.457, 16.061], [3.716, 7.325, 16.806], [10.201, 0.688, 12.303], [0.012, 2.87, 19.905], [8.808, 3.384, 16.093], [3.359, 3.745, 13.139], [1.442, 4.095, 16.351], [9.853, 9.974, 15.507], [1.972, 7.561, 19.264], [4.416, 6.859, 11.824], [8.571, 0.245, 17.884], [8.222, 1.767, 15.405], [0.87, 7.085, 16.521], [8.43, 0.178, 16.177], [6.001, 0.957, 14.097], [1.622, 4.935, 17.989], [3.724, 1.222, 17.198], [5.403, 6.622, 13.268], [7.584, 4.349, 15.399], [0.18, 5.464, 20.2], [4.606, 3.455, 11.175], [8.877, 3.206, 17.782]]}, "structure_after_r2SCAN": {"cell_angstrom": [10.5, 10.5, 29.0], "elements": "O Si O O Si O O O Si O O O Si Si O O Si O O Si Si Si O O O O O O O Si Si O O Si O Si Si O Si O O O O O O O Si O O Si O Si O Si O Si O O O Si O O O Si O O Si Si O O O O O O Hf O O Hf O Hf O Hf O O Hf O O O O O O Hf O O Hf Hf O O Hf O Hf O O O O O O Hf Hf Hf O Hf O Hf Hf O Hf O O O O Hf O O O Hf Hf O O Hf O O O Hf O O Hf O O O Hf O O O Pm O O O Ge Pm Ge O O O O O O Ge Pm O Pm Ge O O O O", "tags": "1110100111100111100000000110110111001101000010001111101001101001000010112221222212112121221121211111221121111122211211221122122112221211122212211111111111111111111111", "positions_angstrom": [[0.271, 8.532, 12.196], [9.73, 9.674, 11.824], [5.976, 6.167, 8.999], [5.727, 4.44, 7.192], [4.467, 8.235, 11.274], [9.86, 3.636, 5.792], [4.069, 10.345, 7.531], [10.494, 5.859, 12.015], [0.819, 1.669, 11.681], [6.92, 3.875, 9.556], [7.757, 7.828, 10.349], [3.89, 1.062, 5.188], [5.192, 7.603, 5.976], [5.538, 2.133, 10.832], [0.864, 4.714, 9.816], [3.221, 5.776, 9.017], [1.619, 6.024, 9.172], [2.062, 2.992, 5.541], [9.553, 6.292, 5.95], [6.739, 4.906, 8.35], [4.602, 10.347, 5.986], [10.162, 10.208, 6.418], [0.714, 2.523, 7.728], [4.682, 3.587, 5.104], [3.867, 2.398, 7.447], [7.144, 6.826, 12.751], [2.311, 1.192, 12.154], [0.279, 1.008, 5.621], [8.865, 2.146, 9.101], [8.562, 8.708, 9.241], [3.622, 2.554, 5.827], [1.459, 7.18, 10.318], [4.893, 0.871, 11.76], [7.304, 8.159, 11.862], [6.201, 0.14, 6.153], [4.479, 6.776, 8.82], [1.035, 7.132, 11.924], [0.696, 1.534, 10.092], [4.22, 1.172, 8.473], [3.217, 0.767, 9.718], [7.399, 4.626, 5.216], [4.439, 8.884, 5.278], [8.222, 4.952, 7.663], [5.248, 6.187, 5.182], [5.56, 1.561, 9.278], [1.017, 6.368, 7.658], [5.783, 4.693, 5.6], [9.318, 7.638, 8.286], [2.35, 8.754, 15.282], [0.08, 4.468, 11.235], [5.856, 8.918, 11.848], [3.412, 0.364, 11.273], [8.273, 9.325, 12.495], [8.778, 4.847, 6.117], [7.144, 2.074, 11.247], [7.301, 9.563, 6.656], [8.658, 9.953, 5.877], [0.826, 3.25, 12.078], [3.303, 9.304, 11.655], [10.303, 7.266, 7.042], [9.094, 3.897, 11.027], [10.142, 0.188, 7.972], [4.367, 7.405, 7.347], [8.063, 2.974, 10.233], [7.586, 9.566, 8.258], [0.325, 8.695, 6.388], [10.347, 1.604, 8.74], [0.586, 2.57, 6.113], [7.374, 9.273, 15.336], [6.732, 8.081, 6.253], [9.472, 9.664, 10.207], [4.421, 8.147, 9.678], [9.223, 8.833, 21.658], [5.724, 6.11, 21.858], [2.225, 7.584, 23.243], [3.665, 2.088, 19.178], [3.966, 1.189, 23.667], [0.471, -0.252, 22.137], [5.717, 3.581, 21.661], [0.471, 4.997, 22.144], [7.371, 2.37, 19.639], [5.726, 7.584, 23.248], [5.722, 4.726, 18.052], [4.902, 10.023, 15.176], [7.472, -0.254, 22.144], [7.838, 7.897, 19.084], [7.47, 1.186, 23.672], [7.456, -0.322, 20.023], [0.474, 8.88, 23.61], [2.222, 6.11, 21.856], [10.753, 3.223, 15.326], [9.054, 3.366, 19.448], [2.22, 0.86, 21.851], [2.128, 9.872, 17.741], [9.218, 2.333, 23.248], [4.073, 5.995, 18.472], [5.24, 4.784, 13.746], [2.827, 2.244, 15.737], [0.881, 8.807, 16.541], [4.759, 7.466, 14.246], [2.218, 2.332, 23.245], [7.477, 8.88, 23.621], [3.853, 4.611, 19.937], [2.16, 6.878, 13.002], [3.973, 6.44, 23.667], [6.821, 6.652, 16.515], [0.509, -0.494, 20.073], [5.558, 3.055, 19.286], [2.16, 8.977, 19.53], [7.379, 6.111, 18.394], [0.47, 1.185, 23.668], [3.972, 4.997, 22.142], [9.223, 6.111, 21.856], [2.74, 6.88, 14.981], [2.061, 3.223, 19.638], [9.221, 0.863, 21.855], [5.904, 8.966, 19.56], [5.432, 9.332, 17.664], [3.976, 8.882, 23.619], [0.475, 6.438, 23.672], [5.321, 2.26, 14.383], [9.207, 9.346, 19.403], [5.729, 8.831, 21.662], [5.722, 0.859, 21.858], [7.571, 4.912, 20.02], [9.225, 7.584, 23.245], [7.471, 4.996, 22.146], [9.234, 5.316, 18.05], [10.643, 7.982, 18.518], [3.971, -0.254, 22.141], [7.461, 3.628, 23.622], [2.228, 8.831, 21.658], [2.577, 4.746, 14.877], [5.718, 2.334, 23.247], [5.473, 7.032, 19.266], [3.998, 9.741, 19.965], [5.676, 8.244, 16.012], [9.212, 3.583, 21.664], [7.476, 6.436, 23.673], [2.218, 3.581, 21.662], [0.579, 6.026, 18.268], [0.464, 3.628, 23.618], [3.967, 3.631, 23.619], [5.636, 2.251, 17.406], [6.005, 3.962, 15.845], [4.066, 6.76, 16.587], [10.196, 0.667, 12.286], [0.352, 2.352, 19.649], [9.132, 2.82, 15.89], [3.627, 3.176, 13.378], [1.815, 3.611, 16.005], [10.2, 9.471, 15.078], [2.449, 7.04, 19.016], [4.529, 6.678, 11.696], [9.321, -0.467, 17.505], [8.46, 1.247, 15.184], [1.121, 6.752, 16.352], [8.799, -0.367, 15.841], [6.35, 0.424, 13.873], [1.929, 4.323, 17.665], [4.031, 0.713, 16.991], [5.487, 6.335, 13.14], [8.049, 3.942, 15.211], [0.635, 4.939, 19.966], [4.596, 3.319, 11.24], [9.149, 2.622, 17.576]]}, "notes_on_the_results": {"known_limit": "Where our DFT code holds a lanthanide's 4f shell in the core, it uses pslibrary's PAW files with an added f projector. That projector was set by agreement with VASP, so a repeat in VASP isn't wholly independent. "}, "run_times": ["melt and quench of 2 cells with the learned potential PET-MAD, 64 runs (166 atoms): 2,229 to 7,440 s each on 4 vCPUs (AMD EPYC, Intel Xeon).", "r²SCAN relaxation in our DFT code, 127 runs (166 atoms): 146 to 2,264 s each on 16 vCPUs (AMD EPYC, Intel Xeon).", "HSE06 single point in our DFT code, 4 runs (166 atoms): 524 to 1,050 s each on 16 vCPUs (AMD EPYC, Intel Xeon)."]}